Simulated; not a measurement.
{"formula": "ScGaBr4", "space_group": "C2/m", "property": "relaxed structure and formation energy", "method": {"name": "r²SCAN+rVV10", "program": "dft", "known_error": "On layered crystals in our tests, it missed measured formation enthalpies by 0.08 eV per atom and volumes by 1.9% on average. Its competing phases and elements may have used any of our builds. Put on one zero, their energies agreed within 0.13 meV per atom in nine of ten, but about one magnetic run in fifty ended in another state."}, "notes": ["A learned potential took the relaxation's first steps, and DFT finished it. No distortion of lower symmetry was looked for, except any that an order of spins or orbitals brings, so the crystal may be unstable against one.", "The hull is built from a list of measured and predicted phases of these elements, in the same method. Most of those were relaxed by a learned potential and then loosely by DFT, which in a few left the potential's cell as it was.", "In our tests the cohesive energies of 22 transition metals missed by 0.4 eV per atom on average, and a compound carries its elements' errors in proportion.", "A label such as Br1 counts that element's sites, in the structure's order.", "Our list of phases has no other structure of this formula, so none was compared.", "The gap of a halide in r²SCAN+rVV10 is typically 25 to 35% too narrow, by our tests."], "values": {"formation_energy_eV_per_atom": -1.424, "energy_above_hull_meV_per_atom": 88, "cohesive_energy_eV_per_atom": 3.62, "band_gap_eV": 1.3, "gap_is_direct": true, "least_direct_gap_eV": 1.3, "density_g_per_cm3": 3.95, "volume_Å3_per_atom": 30.45, "magnetic_order": "none", "dimensions_of_bonding": 2, "is_polar": false, "nearest_neighbours_Å": {"Sc–Br": 2.58, "Ga–Br": 3.0}, "neighbours": {"Sc": "6 Br (2 at 2.58 and 4 at 2.71 Å) [ScBr₆ octahedron, angles 87 to 93°]", "Ga": "6 Br (4 at 3.00 and 2 at 3.14 Å) [GaBr₆ octahedron, angles 75 to 105°]", "Br1": "1 Sc at 2.58 Å and 2 Ga at 3.00 Å", "Br2": "2 Sc at 2.71 Å (93° apart) and 1 Ga at 3.14 Å"}, "shortest_distances_of_other_pairs_Å": {"Sc–Sc": 3.94, "Ga–Ga": 3.94}, "lowest_mixture_of_other_formulas": [{"formula": "ScBr3", "space_group": "R-3", "share_of_atoms": 0.667, "formation_energy_eV_per_atom": -1.954, "structure_is_by_analogy": true}, {"formula": "GaBr2", "space_group": "C2/m", "share_of_atoms": 0.25, "formation_energy_eV_per_atom": -0.838, "structure_is_from": "Alexandria"}, {"formula": "Ga", "share_of_atoms": 0.083}], "energy_above_that_mixture_meV_per_atom": 88}, "structure": {"cell": {"a": 14.05, "b": 3.941, "c": 7.621, "beta": 120.01}, "sites": [["Sc", "2a", 0, 0, 0], ["Ga", "2d", 0, 0.5, 0.5], ["Br", "4i", 0.1225, 0, 0.8364], ["Br", "4i", 0.3743, 0, 0.7441]], "relaxed_in": "r²SCAN+rVV10", "before_relaxation": {"source": "a calculated one from the Alexandria database", "space_group": "C2/m", "cell": {"a": 15.315, "b": 4.008, "c": 7.715, "beta": 117.08}, "sites": [["Sc", "2a", 0, 0, 0], ["Ga", "2d", 0, 0.5, 0.5], ["Br", "4i", 0.1116, 0, 0.8267], ["Br", "4i", 0.3886, 0, 0.7602]]}}, "notes_on_the_results": {"notes": ["Through its 6 Br, Sc shares edges with 2 Sc and 4 Ga. Through its 6 Br, Ga shares edges with 4 Sc and 2 Ga.", "The strongest bonds, judged by their lengths, form layers, and the shortest contact between those is Br–Br at 3.74 Å.", "The formation energy is relative to hcp Sc (ferromagnetic in r²SCAN+rVV10, unlike the real metal; the moments lower that metal by about 40 meV per Sc atom), α-Ga and solid Br₂.", "No moments survive from a start with parallel spins.", "The band gap is direct, at the zone-boundary point k = (0, 0, 0.5). The conduction bands are as low at Γ, to within 0.01 eV. Here k is in the reciprocal axes of the conventional cell."]}, "run_times": {"relaxation_and_ground_state": ["The learned potential PET-MAD, first guess at the structure, which DFT may not use (6 atoms): 14 s on 4 vCPUs (Intel Xeon).", "r²SCAN+rVV10 single point (6 atoms, 48 k-points, spin-polarised): 13 s on 4 vCPUs (Intel Xeon).", "r²SCAN+rVV10 relaxation, 2 runs (6 atoms, 48 k-points): 7 s (2 steps) and 9 s (8 steps) on 4 vCPUs.", "r²SCAN+rVV10 relaxation (6 atoms, 225 k-points, 2 steps): 7 s on 16 vCPUs (Intel Xeon).", "r²SCAN+rVV10 single point with band energies, 2 runs (6 atoms, 48 k-points): 12 s (bands at 105 k-points) and 13 s (bands at 28 k-points) on 4 vCPUs (Intel Xeon).", "Together these used 6.4 vCPU-minutes."]}}